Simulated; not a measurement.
{"material": "amorphous SiO₂/largely crystalline HfO₂ with an oxide layer of 75% Zr and 25% Hg", "family": "dipole layers between amorphous silica and largely crystalline hafnia", "design": {"dopant": "Zr", "codopant": "Hg", "share": 25}, "added_cations_1e14_per_cm2": {"Hg": 1.81, "Zr": 5.44}, "method": "Learned potentials made this structure. NEP89 quenched the two films, and PET-MAD relaxed them, and then, with every mass set to 25 u, melted the middle of the stack at 5000 K, held it at 3200 K for 4.5 ps, cooled it to 1400 K in 9 ps and then to 100 K, and relaxed it. r²SCAN at 500 eV (PAW, Γ point, dipole correction) then relaxed it for up to 12 steps, towards 0.12 eV/Å. Atoms tagged 0 stayed where the potentials put them, and those tagged 2 moved as one body. The undoped stacks' and crystalline oxides' values were calculated beforehand in the DFT code, with the same PAW files. A threshold shift is the vacuum step of a blank, which is the same stack with a layer of HfO₂, less this stack's.", "check_against_measurements": "This method missed its check: for six elements, differences between mean shifts were 0.32 V off, where 0.25 was allowed and predicting no change gives 0.44. That supports a large change's direction, and not its size. The other quantities are unchecked. No measured shift was compared for Hg. No measured shift was compared for Zr.", "limits": "There is no silicon channel, gate metal or fixed charge, and the layer was put at the interface by hand. The potentials have no explicit long-range electrostatics. PET-MAD's energies favour large dipoles more than r²SCAN's do, so it probably exaggerates differences between layers. The slab's free faces can set its gap. The melt's height is fixed by an assumed volume for each oxide, which the added thickness mostly repeats.", "note": "This is one small glass. Its step scatters from glass to glass by 0.6 to 1.2 V, depending on the layer, so only the mean of many is a prediction. A state's shares are as the DFT code divides it among the atoms, and another division would give other shares.", "zero_of_the_shifts": "The blank only adds HfO₂ to HfO₂, which should shift nothing, yet its vacuum step lies 0.26 ± 0.05 V from that of the stack with no layer, for an unknown cause. So the zero of these shifts is unsure by about that much, and those from the blank were mostly more negative than the measured ones.", "threshold_shift_of_all_cells_V": {"mean": -0.465, "standard_error": 0.078, "cells": 104, "mean_from_the_stack_with_no_layer": -0.166}, "r2SCAN": {"vacuum_step_hafnia_less_silica_eV": -1.294, "slab_gap_eV": 3.598, "highest_filled_state_shares": {"Si": 0.0, "O": 0.95, "Hf": 0.04, "Zr": 0.0, "Hg": 0.01}, "lowest_empty_state_shares": {"Si": 0.01, "O": 0.35, "Hf": 0.04, "Zr": 0.03, "Hg": 0.58}, "threshold_shift_V": -0.099, "largest_force_left_eV_per_angstrom": 0.361, "dopants": {"Hg": {"effective_coordination_number": 1.13, "oxygen_bond_angstrom": 2.162, "share_of_its_oxygens_on_Si": 0.0, "share_of_its_oxygens_on_Hf": 1.0}, "Zr": {"effective_coordination_number": 5.45, "oxygen_bond_angstrom": 2.089, "share_of_its_oxygens_on_Si": 0.25, "share_of_its_oxygens_on_Hf": 0.71}}, "Si_O_Si_bridges": 44, "oxygens_on_one_Si": 8, "O_O_bonds": 1}, "structure_from_the_learned_potentials": {"cell_angstrom": [10.5, 10.5, 29.0], "elements": "Si O O O O O O O O O Si Si O Si O O O O O Si O O Si Si Si O O Si O O O O O Si Si Si Si O O O Si O Si O O Si O Si O O O O O O O Si Si O O Si O Si Si O O Si O O O O O Si Hf Hf O Hf Hf O O O Hf O Hf O O O O O O O O O O O Hf Hf O O O O O O O O O O O Hf O O O Hf O Hf Hf O Hf O O Hf O Hf Hf O O Hf O O Hf O O Hf Hf O Hf O O O Hf O Hf O O Hf O Zr Zr O Zr O O O Zr O O Zr O O O O Hg O O Hg O Zr", "tags": "0100100000001111101000011001101000111101010101101010101100100110000111101112121222122222222111221122211212211212121112121222111221112121111212211111111111111111111111", "positions_angstrom": [[1.001, 0.464, 6.206], [0.563, 9.036, 9.897], [0.733, 9.462, 5.579], [10.414, 1.648, 5.864], [5.948, 10.205, 13.615], [9.079, 9.995, 8.543], [3.467, 5.588, 7.418], [7.79, 6.24, 5.218], [2.524, 7.428, 5.592], [0.857, 7.606, 7.53], [3.625, 1.691, 6.669], [9.263, 5.832, 5.8], [0.125, 1.338, 13.172], [5.023, 0.875, 14.305], [4.762, 1.621, 10.312], [1.54, 4.893, 11.727], [7.12, 5.42, 12.385], [1.061, 4.887, 7.767], [1.609, 10.14, 11.975], [0.24, 6.236, 8.16], [2.949, 3.075, 7.156], [9.174, 3.035, 7.897], [0.988, 7.881, 5.928], [8.331, 4.884, 11.497], [2.513, 3.763, 11.132], [4.939, 6.402, 5.269], [7.831, 2.153, 5.84], [0.892, 1.112, 11.784], [0.297, 6.268, 9.74], [4.55, 7.909, 7.35], [8.853, 3.407, 11.998], [6.599, 3.22, 7.897], [0.977, 0.293, 7.811], [2.572, 4.368, 8.03], [7.845, 2.201, 11.557], [0.074, 10.375, 9.128], [0.564, 6.104, 11.318], [7.118, 9.053, 10.461], [10.41, 6.859, 5.208], [4.965, 8.144, 12.075], [3.802, 6.824, 6.385], [7.871, 2.156, 9.935], [9.294, 2.764, 6.274], [8.038, 4.708, 9.854], [5.089, 1.95, 6.002], [5.505, 8.448, 10.625], [2.72, 4.041, 9.564], [7.906, 3.385, 8.874], [1.919, 2.311, 11.46], [3.947, 0.714, 7.903], [4.341, 1.648, 13.049], [9.305, 6.053, 7.424], [0.061, 0.99, 10.332], [6.349, 5.993, 7.379], [1.266, 7.446, 11.87], [4.874, 2.418, 11.745], [7.565, 9.588, 8.873], [6.233, 4.165, 5.443], [9.692, 8.971, 12.232], [6.339, 5.727, 5.773], [6.504, 0.295, 8.648], [4.947, 0.472, 9.17], [0.647, 8.904, 11.533], [2.498, 0.951, 5.758], [7.126, 8.416, 7.854], [6.422, 2.822, 6.31], [9.533, 4.225, 5.548], [8.076, 0.774, 12.177], [5.582, 7.144, 9.65], [4.012, 3.794, 11.708], [4.579, 9.562, 9.875], [5.906, 7.376, 8.085], [1.946, 5.291, 19.319], [8.925, 3.578, 19.589], [8.628, 2.091, 15.133], [8.848, 7.054, 23.364], [5.288, 6.712, 19.891], [1.844, 8.308, 21.779], [3.603, 9.671, 20.202], [1.847, 0.333, 21.974], [3.596, 9.72, 22.263], [5.346, 8.308, 21.781], [7.339, 5.167, 17.401], [0.1, 5.904, 23.787], [3.596, 3.097, 23.734], [8.847, 5.581, 21.977], [0.097, 8.344, 23.736], [5.345, 3.058, 21.778], [7.092, 3.096, 23.733], [7.096, 8.346, 23.739], [3.598, 0.657, 23.788], [8.647, 8.667, 18.167], [4.635, 1.437, 19.028], [6.877, 0.03, 17.584], [3.597, 4.469, 22.263], [0.097, 9.719, 22.265], [8.455, 9.829, 14.918], [3.21, 6.958, 19.831], [0.097, 3.096, 23.732], [7.096, 0.657, 23.792], [1.847, 3.059, 21.778], [5.562, 8.652, 16.054], [0.153, 4.5, 20.213], [3.597, 5.906, 23.79], [2.701, 8.44, 17.644], [8.846, 8.308, 21.781], [5.348, 0.333, 21.973], [0.828, 1.756, 17.954], [8.692, 3.487, 17.572], [5.346, 5.583, 21.974], [4.949, 6.367, 14.902], [7.096, 9.719, 22.267], [1.748, 0.053, 18.244], [1.848, 7.053, 23.361], [5.401, 3.146, 19.491], [2.713, 5.793, 17.396], [10.118, 0.694, 15.028], [8.846, 0.332, 21.978], [9.441, 0.815, 17.247], [5.347, 1.804, 23.361], [3.856, 4.453, 20.052], [8.846, 1.804, 23.363], [5.346, 7.054, 23.363], [7.095, 5.907, 23.787], [7.495, 1.908, 19.275], [5.395, 10.146, 19.277], [10.404, 9.444, 20.09], [0.097, 0.656, 23.788], [1.848, 1.806, 23.361], [7.167, 7.081, 20.189], [5.5, 5.906, 18.035], [1.902, 8.695, 19.514], [7.095, 4.47, 22.263], [8.811, 5.692, 18.699], [0.098, 4.47, 22.262], [10.072, 1.799, 19.56], [7.017, 4.314, 20.153], [6.988, 7.878, 13.833], [9.078, 7.451, 19.684], [1.849, 5.584, 21.971], [7.513, 8.845, 16.44], [3.593, 8.347, 23.733], [8.846, 3.058, 21.779], [4.154, 7.219, 16.919], [7.134, 9.875, 20.206], [8.737, 0.244, 19.132], [6.761, 5.918, 14.322], [3.114, 8.048, 15.245], [7.324, 2.007, 16.766], [7.627, 6.826, 16.214], [5.81, 1.698, 15.408], [1.591, 3.549, 18.231], [2.252, 9.834, 16.175], [6.403, 2.788, 11.995], [5.188, 8.294, 18.549], [4.77, 8.464, 14.144], [0.583, 9.438, 15.359], [1.266, 1.401, 15.976], [6.074, 3.447, 17.625], [9.575, 5.87, 11.885], [1.284, 5.111, 16.048], [3.798, 10.439, 14.866], [0.665, 6.99, 19.342], [9.758, 3.923, 15.096], [7.362, 4.415, 15.479], [7.898, 9.465, 12.968]]}, "structure_after_r2SCAN": {"cell_angstrom": [10.5, 10.5, 29.0], "elements": "Si O O O O O O O O O Si Si O Si O O O O O Si O O Si Si Si O O Si O O O O O Si Si Si Si O O O Si O Si O O Si O Si O O O O O O O Si Si O O Si O Si Si O O Si O O O O O Si Hf Hf O Hf Hf O O O Hf O Hf O O O O O O O O O O O Hf Hf O O O O O O O O O O O Hf O O O Hf O Hf Hf O Hf O O Hf O Hf Hf O O Hf O O Hf O O Hf Hf O Hf O O O Hf O Hf O O Hf O Zr Zr O Zr O O O Zr O O Zr O O O O Hg O O Hg O Zr", "tags": "0100100000001111101000011001101000111101010101101010101100100110000111101112121222122222222111221122211212211212121112121222111221112121111212211111111111111111111111", "positions_angstrom": [[1.001, 0.464, 6.206], [0.623, 9.008, 9.825], [0.733, 9.462, 5.579], [10.414, 1.648, 5.864], [6.032, 10.135, 13.274], [9.079, 9.995, 8.543], [3.467, 5.588, 7.418], [7.79, 6.24, 5.218], [2.524, 7.428, 5.592], [0.857, 7.606, 7.53], [3.625, 1.691, 6.669], [9.263, 5.832, 5.8], [0.371, 1.43, 13.031], [5.16, 0.771, 14.067], [4.834, 1.684, 10.264], [1.563, 4.831, 11.71], [7.152, 5.453, 12.22], [1.061, 4.887, 7.767], [1.76, 10.123, 11.849], [0.24, 6.236, 8.16], [2.949, 3.075, 7.156], [9.174, 3.035, 7.897], [0.988, 7.881, 5.928], [8.411, 4.921, 11.41], [2.619, 3.781, 11.09], [4.939, 6.402, 5.269], [7.831, 2.153, 5.84], [1.07, 1.106, 11.637], [0.294, 6.261, 9.742], [4.55, 7.909, 7.35], [8.914, 3.453, 11.972], [6.599, 3.22, 7.897], [0.977, 0.293, 7.811], [2.572, 4.368, 8.03], [7.918, 2.214, 11.573], [0.088, 10.349, 9.096], [0.636, 6.088, 11.299], [7.141, 9.051, 10.476], [10.41, 6.859, 5.208], [4.994, 7.993, 12.017], [3.802, 6.824, 6.385], [7.867, 2.184, 9.957], [9.294, 2.764, 6.274], [8.121, 4.732, 9.795], [5.089, 1.95, 6.002], [5.516, 8.435, 10.602], [2.834, 4.146, 9.557], [7.906, 3.385, 8.874], [2.106, 2.274, 11.251], [3.947, 0.714, 7.903], [4.338, 1.623, 12.968], [9.305, 6.053, 7.424], [0.126, 0.974, 10.281], [6.349, 5.993, 7.379], [1.386, 7.422, 11.806], [4.934, 2.434, 11.71], [7.565, 9.588, 8.873], [6.233, 4.165, 5.443], [9.839, 8.98, 12.156], [6.339, 5.727, 5.773], [6.504, 0.295, 8.648], [4.956, 0.49, 9.164], [0.785, 8.885, 11.443], [2.498, 0.951, 5.758], [7.126, 8.416, 7.854], [6.422, 2.822, 6.31], [9.533, 4.225, 5.548], [8.285, 0.797, 12.145], [5.603, 7.139, 9.64], [4.105, 3.832, 11.71], [4.601, 9.596, 9.927], [5.906, 7.376, 8.085], [2.337, 5.092, 19.005], [9.279, 3.407, 19.388], [8.964, 2.142, 14.753], [9.279, 6.893, 23.065], [5.582, 6.434, 19.641], [2.275, 8.148, 21.48], [4.031, 9.507, 19.909], [2.278, 0.173, 21.675], [4.028, 9.56, 21.964], [5.778, 8.148, 21.482], [7.557, 4.972, 17.128], [0.531, 5.744, 23.488], [4.028, 2.937, 23.435], [9.278, 5.421, 21.678], [0.528, 8.183, 23.437], [5.776, 2.897, 21.479], [7.524, 2.936, 23.434], [7.527, 8.186, 23.44], [4.029, 0.496, 23.489], [9.11, 8.653, 17.795], [4.988, 1.224, 18.784], [7.247, -0.055, 17.344], [4.028, 4.308, 21.964], [0.528, 9.558, 21.966], [8.591, 9.874, 14.729], [3.651, 6.794, 19.483], [0.528, 2.935, 23.433], [7.527, 0.496, 23.493], [2.278, 2.898, 21.479], [5.789, 8.579, 15.917], [0.501, 4.405, 19.862], [4.029, 5.746, 23.491], [3.126, 8.38, 17.429], [9.277, 8.148, 21.482], [5.78, 0.172, 21.674], [1.208, 1.661, 17.635], [9.026, 3.557, 17.398], [5.777, 5.422, 21.675], [5.193, 6.268, 14.814], [7.527, 9.558, 21.968], [2.002, -0.098, 17.973], [2.279, 6.893, 23.062], [5.799, 2.892, 19.247], [2.939, 5.707, 17.1], [10.362, 0.583, 14.808], [9.277, 0.172, 21.679], [9.726, 0.883, 16.888], [5.778, 1.643, 23.062], [4.293, 4.348, 19.771], [9.278, 1.644, 23.064], [5.777, 6.893, 23.064], [7.526, 5.747, 23.488], [7.774, 1.763, 19.22], [5.838, 9.962, 18.99], [10.818, 9.348, 19.804], [0.528, 0.496, 23.489], [2.279, 1.645, 23.062], [7.842, 6.685, 19.521], [5.749, 5.687, 17.786], [2.33, 8.629, 19.239], [7.526, 4.309, 21.964], [8.763, 5.86, 18.693], [0.529, 4.309, 21.963], [10.398, 1.691, 19.214], [7.356, 4.22, 19.855], [7.181, 7.86, 13.777], [9.709, 7.64, 19.404], [2.281, 5.423, 21.672], [7.765, 8.723, 16.17], [4.024, 8.187, 23.434], [9.277, 2.897, 21.48], [4.47, 7.058, 16.732], [7.611, 9.585, 19.888], [9.017, 0.206, 18.757], [6.983, 5.852, 14.182], [3.294, 7.886, 15.04], [7.657, 1.979, 16.246], [7.894, 6.673, 16.027], [6.08, 1.548, 15.104], [2.09, 3.364, 18.008], [2.459, 9.656, 15.928], [6.465, 2.714, 12.077], [5.682, 8.066, 18.372], [4.952, 8.372, 14.005], [0.772, 9.302, 15.09], [1.585, 1.233, 15.691], [6.419, 3.222, 17.373], [9.646, 5.88, 11.902], [1.613, 5.151, 15.565], [4.037, 10.303, 14.736], [1.046, 6.908, 19.022], [10.266, 3.832, 14.385], [7.488, 4.237, 15.264], [8.005, 9.446, 12.76]]}, "run_times": ["melt and quench of 2 cells with the learned potential PET-MAD, 64 runs (166 atoms): 2,075 to 6,027 s each on 4 vCPUs (AMD EPYC, Intel Xeon).", "r²SCAN relaxation, 120 runs (166 atoms): 161 to 1,134 s each on 16 vCPUs (AMD EPYC, Intel Xeon).", "HSE06 single point, 3 runs (166 atoms): 475 to 554 s each on 16 vCPUs (AMD EPYC)."]}